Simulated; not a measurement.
{"formula": "YTiTaO6", "space_group": "P-31c", "property": "spin–orbit splittings at the band edges", "method": {"name": "r²SCAN with spin–orbit coupling", "program": "dft", "known_error": "In our tests on 11 semiconductors with no atom heavier than tellurium, r²SCAN's split-off energies were typically 5% under the measured ones (in Carrier and Wei, arXiv:cond-mat/0403409), while its gaps are usually too narrow, and its spin splittings have had only one test against measurement (Sakano et al., arXiv:1205.3005)."}, "notes": ["The bands, and so the gap, were made self-consistent with spin–orbit coupling, with no atom moved.", "The crystal has an inversion, which with time reversal keeps every level twofold, so no band's spins are split.", "Coordinates of k are in the reciprocal axes of the conventional cell.", "The remaining notes are on the crystal's structure and ground state.", "In a wide-gap oxide of Ti, V, Nb, Ta, Mo or W, the gap in r²SCAN is typically 0 to 15% below the measured edge of absorption, by our tests."], "structure": {"cell": {"a": 5.166, "c": 9.679}, "sites": [["Y", "2b", 0, 0, 0], ["Ti", "2c", "1/3", "2/3", 0.25], ["Ta", "2d", "2/3", "1/3", 0.25], ["O", "12i", 0.0032, 0.3621, 0.1395]], "relaxed_in": "r²SCAN", "starting_structure": "a calculated one from the Alexandria database"}, "values": {"r²SCAN_gap_without_the_coupling_eV": 3.86, "r²SCAN_gap_with_the_coupling_eV": 3.86, "valence_top_at": "near k = (0.33, 0, 0)", "conduction_bottom_at": "M", "valence_spin_splitting_meV": 0, "valence_spin_splitting_coefficient_α_eV_Å": 0, "conduction_spin_splitting_meV": 0, "conduction_spin_splitting_coefficient_α_eV_Å": 0}, "ground_state": {"method": "r²SCAN", "program": "dft", "energy_above_hull_meV_per_atom": 34, "magnetic_order": "none"}, "notes_on_the_results": {"notes": ["Without the coupling, neither edge is a threefold level that lies clear of the other bands, so no split-off energy is given.", "The remaining notes are on the crystal's structure and ground state.", "The crystal lies 34 meV per atom above another structure of this formula, one built by analogy with a form of HoTiTaO₆, in space group P2_1/c."]}, "run_times": {"this_property": ["r²SCAN+SOC single point with band energies (18 atoms, 48 k-points, with a search for the band edges over many further k-points): 14 s on 16 vCPUs (Intel Xeon)."]}}